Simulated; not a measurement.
{"formula": "MnHfF6", "space_group": "C2/m", "property": "magnetic ground state among collinear orders", "method": {"name": "r²SCAN+U+rVV10 (U = 1.7 eV on Mn)", "program": "our DFT code", "known_error": "On oxides and halides with a U in our tests, it told rightly whether a magnet has a net moment or is an antiferromagnet in 158 of 184, missed measured ordered moments by 0.3 μB on average, and gave an order to 10 of 11 that really have none. Its competing phases and elements may have used any of our builds. Put on one zero, their energies agreed within 0.13 meV per atom in nine of ten, but about one magnetic run in fifty ended in another state."}, "notes": ["The moments are spins alone, and a site's is that within a sphere whose radius is about 0.4 of its atom's shortest bond.", "The values with spin–orbit coupling rest on a further run, with no atom moved and the spins started along c. All the others leave it out.", "In our tests on five chlorides and bromides, the gap in r²SCAN with a U was up to 1.5 eV too narrow. We have tested no fluoride, whose gap may be several eV too narrow."], "caution": "Some of these results are doubtful; see the notes after them.", "values": {"magnetic_order": "ferromagnetic", "kind_of_order_is_decided_in_this_method": false, "net_moment_μB_per_formula_unit": 5.0, "magnetisation_T": 0.53, "site_moments_μB": {"Mn": 4.22}, "with_spin_orbit": {"sizes_of_spin_moments_μB": {"Mn": 4.22}, "net_spin_moment_μB_per_formula_unit": 5.0}, "without_it_on_the_same_k_points": {"sizes_of_spin_moments_μB": {"Mn": 4.22}, "net_spin_moment_μB_per_formula_unit": 5.0}, "list_of_orders": [{"order": "spins opposed in none of the Mn–Mn pairs at 4.86 Å and half at 5.22 Å", "energy_meV_per_magnetic_atom": -0.2}, {"order": "spins opposed in half of the Mn–Mn pairs at 4.86 Å and half at 5.22 Å", "energy_meV_per_magnetic_atom": -0.2}, {"order": "spins opposed in all of the Mn–Mn pairs at 4.86 Å and half at 5.22 Å", "energy_meV_per_magnetic_atom": -0.2}, {"order": "spins opposed in half of the Mn–Mn pairs at 4.86 Å and all at 5.22 Å", "energy_meV_per_magnetic_atom": 0.0}, {"order": "parallel spins", "energy_meV_per_magnetic_atom": 0}]}, "structure": {"cell": {"a": 5.224, "b": 8.192, "c": 5.22, "beta": 101.99}, "sites": [["Mn", "2a", 0, 0, 0], ["Hf", "2d", 0, 0.5, 0.5], ["F", "4i", 0.25, 0, 0.7418], ["F", "8j", 0.2319, 0.3424, 0.7375]], "relaxed_in": "r²SCAN+U+rVV10 (U = 1.7 eV on Mn)", "starting_structure": "a calculated one from the Alexandria database"}, "ground_state": {"method": "r²SCAN+U+rVV10", "program": "our DFT code", "energy_above_hull_meV_per_atom": 86}, "repeats": [{"of": "relaxation and ground state", "report": ["VASP relaxed MnHfF₆ again in r²SCAN+U+rVV10, from our DFT code's structure but with its own starting spins, with VASP's own PAW files. Our DFT code's values are in brackets.", "It has space group C2/m, with a = 5.218 Å (5.224 Å), b = 8.190 Å (8.192 Å), c = 5.214 Å (5.220 Å), β = 102.04° (101.99°), and no atom shifted by more than 0.002 Å within the cell.", "Formation energy: −3.580 eV per atom (−3.578).", "Volume: 13.62 Å³ per atom (13.66).", "Gap: 4.41 eV (4.57).", "Net moment: 5.00 μB per formula unit (5.00).", "Largest site moment: 4.24 μB (4.22).", "VASP's U acts within its atomic spheres, on other orbitals than our DFT code's, so the codes differ more than they would without a U. VASP's fitted energies for Mn and F were matched to our DFT code's results, so the formation energies agree partly by construction.", "Magnetism: undecided, since the lowest states are too close to rank with confidence. One has opposed spins and no net moment, and the results here are for another, which is ferromagnetic, with a net moment of 5.00 μB per formula unit (μ₀M = 0.535 T). The moments within atomic spheres, whose radii are about 0.4 of each atom's shortest bond and so grow with it, are Mn 4.24 μB.", "No state is clearly lower than this one, of those found from six collinear starts. On the structure relaxed from parallel spins, rougher runs with fewer k-points give the states these energies in meV per Mn, by the share of Mn–Mn pairs that are opposed: all at 4.85 Å and none at 5.22 Å, −5.1; half at 4.85 Å and all at 5.22 Å, −3.3; all at 4.85 Å and half at 5.22 Å, −2.0; none at 4.85 Å and half at 5.22 Å, −0.9; parallel, 0. With each relaxed and with the full k-points, the best other state lies 0.6 meV per Mn lower. That is within these runs' error, and here parallel spins are shown. The gap depends on the order: in r²SCAN+U+rVV10 and on the same k-points, the other state, with opposed spins and no net moment, has a gap that is 0.14 eV wider. The list leaves out further states, from +2.6 up."], "run_times": {"this_calculation": ["VASP, r²SCAN+U+rVV10 single point, 5 runs (spin-polarised, light settings): from 3.0 min (8 atoms, 45 k-points) to 10 min (16 atoms, 32 k-points) on 4 vCPUs, summing to 35 min.", "VASP, r²SCAN+U+rVV10 single point, 3 runs (16 atoms, spin-polarised): from 3.9 min (32 k-points, light settings) to 25 min (96 k-points) on 16 vCPUs, summing to 33 min.", "The learned potential PET-OMat, finite-difference Hessian to precondition DFT's relaxation, 5 runs: from 8 s (8 atoms) to 10 s (16 atoms) on 4 vCPUs (Intel Xeon), summing to 43 s.", "VASP, r²SCAN+U+rVV10 relaxation, 5 runs (spin-polarised, 3 steps): from 6.5 min (8 atoms, 45 k-points) to 75 min (16 atoms, 96 k-points) on 16 vCPUs, summing to 2.0 h.", "VASP, r²SCAN+U+rVV10 single point with band energies (8 atoms, 180 k-points, bands at 205 k-points, spin-polarised): 7.6 min on 16 vCPUs (Intel Xeon).", "Together these used 46 vCPU-hours."]}}], "notes_on_the_results": {"notes": ["By their coarse meshes of k-points, the list's energies can be several meV off.", "The lowest orders that were compared lie within 1 meV per magnetic atom of each other, so in this method the crystal would order only below about 10 K, if at all, unless other pairs of spins couple more strongly.", "Another structure of this formula, one from the Materials Project in space group Fm-3m, lies 50 meV per atom below the crystal.", "The magnetic order is undecided, since the lowest states are too close to rank with confidence. One of them has opposed spins and no net moment, and the values are for another.", "No state is clearly lower than this one, of those found from ten collinear starts. The list's distances and energies, per Mn, are from rougher runs with fewer k-points, on the structure relaxed from parallel spins. With the full k-points, and relaxed only where that promised a gain, the best other state lies 0.2 meV per Mn lower. That is so slight that parallel spins are shown by convention. The gap depends on the order: in r²SCAN+U+rVV10 and on the same k-points, another state, with opposed spins and no net moment, has a gap that is 0.38 eV wider. The list leaves out further states, from 0.0 up."]}}